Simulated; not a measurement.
{"formula": "CaS", "space_group": "Fm-3m", "property": "point defect", "of": {"defect": "O on S's site"}, "method": {"name": "HSE06 supercell at one k-point, with the atoms held where r²SCAN left them after a search in PBEsol, and corrected for its size", "program": "VASP 6.6.1, with our DFT code for the band gap and the permittivities, and pydefect 0.10.1 for the correction", "known_error": "This sort of defect wasn't checked systematically, but donors' levels deeper than 0.1 eV were 0.3 eV from measured ones on average, and anion vacancies' 0.5 eV."}, "notes": ["The remaining notes are on the crystal's structure and ground state.", "The gap in r²SCAN is typically 20 to 30% too narrow, by our tests."], "caution": "Some of these results are doubtful; see the notes after them.", "values": {"host_band_gap_eV": 3.42, "stable_charges": [2, 0], "further_charges_may_be_stable": true, "transition_levels": [{"charges": "+2/0", "above_valence_band_eV": 0.06, "below_conduction_band_eV": 3.35}]}, "structure": {"cell": {"a": 5.696}, "sites": [["Ca", "4a", 0, 0, 0], ["S", "4b", 0.5, 0.5, 0.5]], "relaxed_in": "r²SCAN", "starting_structure": "a measured one from the Crystallography Open Database"}, "ground_state": {"method": "r²SCAN", "program": "our DFT code", "energy_above_hull_meV_per_atom": 0, "magnetic_order": "none"}, "notes_on_the_results": {"notes": ["Charges from +2 to −2 were calculated, in a supercell of 54 atoms whose images lie 12.1 Å apart. There, at one mean-value k-point, away from Γ, VASP relaxed 18 defect structures with PBEsol, and then, with r²SCAN, the best at each charge that the defect held. A relaxation stops, often at its first step in the second functional, once it is predicted to gain under 4 meV more in the first or 8 meV in the second, and that gain is counted. One that runs out of steps may have up to 50 meV left. The size correction (after Kumagai and Oba) uses a static permittivity of 10.8.", "VASP then ran HSE06 on two of the defect's structures and on the perfect cell, with the atoms held. Those are the states that were stable in r²SCAN or might become so, and the hybrid hasn't tested any other charge. The valence-band top is the perfect cell's highest level, moved by r²SCAN's step from its k-point to the true top, and the gap of 3.4 eV is HSE06's by our DFT code.", "As the Fermi level rises through the gap, the defect's charge goes from +2 to 0. (+2/0) lies 0.06 eV above the valence-band top and 3.35 eV below the conduction-band bottom. It takes more than one electron at once, and there the charge +1 lies at most 0.06 eV higher (which is what a free hole adds to the charge of 0), so the size of any negative U isn't known. No negative state was found to be stable in the gap.", "Counting from the valence-band top, the study from r²SCAN's energies, in the same gap, has no level in the gap.", "At a charge of 0, it has 6 Ca at 2.41 to 2.98 Å, where S had 6 Ca at 2.85 Å, and lies 0.3 Å off the site. At a charge of +2, it has 1 S at 1.70 Å and 2 Ca at 2.23 Å, where S had 6 Ca at 2.85 Å (of which 4 Ca are now 3.63 to 4.88 Å away), and lies 2.2 Å off the site.", "That near the valence-band top, and at so high a charge, (+2/0) may not lie in the gap at all, given the error of the correction for the cell's size.", "At a charge of +2 it has moved so far that it is really an interstitial beside a vacancy. An electron that might trap itself beside it wasn't sought. Only the nearest neighbours are listed, so longer bonds may be left out.", "HSE06 often makes so wide a gap too narrow, by a few tenths of an eV or, in the widest, by over 2 eV, so levels may lie further from one edge or both than is given, and one just inside the true gap may be missed."]}, "run_times": {"this_property": ["Our DFT code, r²SCAN single point (2 atoms, 6×6×6 k-mesh): 4 s on 4 vCPUs (AMD EPYC).", "Our DFT code, HSE06 single point (2 atoms, 6×6×6 k-mesh): 4 s on 16 vCPUs (AMD EPYC).", "Our DFT code, r²SCAN single point with band energies (2 atoms, 7×7×7 k-mesh, bands at 4 k-points): 4 s on 4 vCPUs (AMD EPYC).", "Our DFT code, r²SCAN DFPT Γ-point phonons, permittivity and Born charges with their ground state (2 atoms, 6×6×6 k-mesh, further k-points of its own for the field's response): 8 s on 4 vCPUs (AMD EPYC).", "pydefect, finite-size charge corrections, 25 runs: 1 to 4 s each on 4 vCPUs, summing to 63 s.", "Its runs, timed or not, include those on the perfect crystal, and the semilocal search for the defect's structures."]}}